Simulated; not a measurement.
{"material": "amorphous Si₆₂Mg₃₈ oxide", "family": "silicate glasses and oxynitrides", "design": {"base": "Si", "second": "Mg", "second_percent": 38, "third": null, "third_percent": 0, "fourth": null, "fourth_percent": 0, "nitrogen": 0}, "nominal_atomic_percent": {"Mg": 14.5, "O": 61.83, "Si": 23.66}, "method": "One cell of this glass, which learned potentials quenched from the melt and DFT then relaxed. One cell's values scatter about the glass's. Springs kept the hot anions from pairing. So fast a quench leaves more disorder than a real glass has, and the composition may really crystallise or unmix. VASP then calculated the cells in r²SCAN+rVV10 at one k-point, without spin. A cell counts as relaxed if no force is over 0.15 eV/Å. A learned potential proposes how the ions follow a strain or a field, and directions in which it slides are pinned. That can leave one cell's modulus a fifth too high. The moduli are Voigt's averages, an upper bound. Neighbours are counted within 1.32 times the cation's usual distance to its three nearest anions, and their means are over the cations. The mean bond length averages each kind of bond's median. The formation energy is from the elements' crystals and molecules, whose runs had their own cutoff and k-meshes, with no correction. The electrons' responses are plain r²SCAN's. The spectrum is of independent electrons on a finer mesh, with the empty bands raised by HSE06's shift. Tauc's line is fitted where α is 30,000 to 200,000 per cm, and no gap is given where it ends well below the cells' lowest transitions. The index is at 633 nm, from ε∞ in a finite field, with that spectrum's dispersion.", "check_against_measurements": {"summary": "Against measurements on dense films and bulk glasses of oxides and oxynitrides, this method's mean error, and its root-mean-square error in a change, were: density 1% low and 5% (45 cases); Young's modulus 18% low and 21% (29 cases); index 1% high and 3% (34 cases); dielectric constant κ 3% low and 37% (76 cases); Tauc gap 13% low and 23% (31 cases, and 1 with no value). Over amorphous materials of all sorts, they were 1% high and 2% for 50 bond lengths, and 1% high and 13% for 53 coordination numbers. No formation energy or thermal conductivity was compared.", "properties": {"density": {"bar": "met", "least_change_taken_as_resolved": "12%"}, "Young's modulus": {"bar": "missed, with an error in a change of 21% (23% among films), against a bar of 11% and 64% for predicting no change", "least_change_taken_as_resolved": "26%"}, "refractive index": {"bar": "missed, with an error in a change of 4.1% among films, against a bar of 3.5% and 19% for predicting no change", "least_change_taken_as_resolved": "7%"}, "dielectric constant κ": {"bar": "missed, with an error in a change of 37% (45% among films), against a bar of 15% and 90% for predicting no change", "least_change_taken_as_resolved": "45%"}, "Tauc gap": {"bar": "missed, with an error in a change of 23%, against a bar of 9% and 39% for predicting no change", "least_change_taken_as_resolved": "26%"}, "mean bond length": {"bar": "missed, with an error in a change of 2.7% among films, against a bar of 2% and 22% for predicting no change", "least_change_taken_as_resolved": "4%"}, "mean coordination number": {"bar": "missed, with an error in a change of 13% (15% among films), against a bar of 10% and 69% for predicting no change", "least_change_taken_as_resolved": "17%"}}}, "atoms_in_the_cell": {"Mg": 15, "O": 63, "Si": 24}, "density_g_per_cm3": 2.645, "youngs_modulus_gpa": 87.515, "mean_coordination": 4.282, "mean_bond_length_angstrom": 1.789, "formation_energy_ev_per_atom": -2.986, "static_dielectric_constant": 6.446, "refractive_index": 1.559, "tauc_gap_ev": 6.234, "bulk_modulus_gpa": 70.397, "shear_modulus_gpa": 33.847, "electronic_dielectric_constant": 2.4, "hse06_gap_between_levels_at_gamma_ev": 5.852, "failures": [], "structure_from_the_learned_potential": {"cubic_cell_side_angstrom": 10.897, "positions_angstrom": {"Mg": [[2.893, 5.252, 9.556], [6.922, 8.356, 7.346], [5.179, 2.947, 2.108], [10.623, 3.226, 1.083], [6.18, 8.538, 1.347], [8.313, 7.814, 9.858], [2.099, 4.831, 1.768], [4.968, 3.018, 9.601], [0.404, 6.988, 10.414], [3.119, 2.4, 7.763], [1.028, 10.244, 10.202], [9.853, 8.225, 5.03], [3.202, 10.466, 1.35], [7.816, 3.183, 0.265], [0.494, 9.2, 1.969]], "O": [[2.17, 9.965, 8.211], [9.395, 4.277, 7.961], [9.572, 6.349, 9.743], [9.999, 2.258, 6.366], [8.117, 0.216, 10.456], [8.012, 8.824, 0.518], [7.065, 8.166, 3.009], [0.09, 4.965, 1.887], [2.001, 8.942, 0.514], [4.372, 1.175, 3.67], [7.431, 4.858, 9.703], [4.844, 5.162, 9.856], [10.76, 7.753, 6.898], [1.309, 6.082, 8.672], [0.09, 8.675, 9.377], [1.797, 10.386, 5.59], [3.134, 3.001, 5.174], [6.618, 0.126, 8.113], [10.676, 10.321, 7.313], [2.543, 7.655, 6.987], [8.791, 1.743, 4.163], [4.526, 0.887, 6.308], [5.72, 7.682, 5.287], [4.365, 7.976, 1.031], [0.454, 1.267, 4.244], [6.555, 7.241, 9.059], [3.8, 4.128, 2.778], [6.142, 5.751, 3.433], [5.141, 10.341, 1.84], [8.974, 2.338, 1.636], [7.455, 3.0, 6.855], [2.248, 0.746, 10.864], [10.602, 7.475, 1.48], [4.263, 1.097, 8.811], [8.531, 5.819, 2.244], [6.664, 4.064, 1.56], [1.534, 1.482, 7.375], [6.617, 1.498, 2.716], [6.535, 6.472, 0.686], [2.801, 3.253, 9.516], [10.415, 6.433, 3.993], [0.896, 5.593, 6.114], [6.705, 2.228, 9.873], [1.94, 10.423, 2.84], [1.644, 3.117, 0.943], [4.071, 5.562, 5.043], [4.226, 2.398, 0.543], [8.442, 10.73, 2.238], [8.843, 1.612, 8.5], [8.638, 8.793, 8.2], [8.002, 8.634, 5.544], [6.402, 5.282, 6.088], [2.31, 6.303, 0.31], [10.507, 3.809, 4.446], [10.409, 10.278, 0.621], [4.891, 3.485, 7.538], [10.796, 9.485, 3.943], [5.665, 2.975, 5.06], [1.825, 5.03, 3.857], [4.65, 9.449, 7.61], [3.406, 7.912, 9.431], [9.579, 3.778, 10.488], [6.166, 10.231, 4.373]], "Si": [[0.406, 5.184, 4.637], [10.085, 6.211, 2.297], [10.211, 8.921, 8.002], [8.804, 10.205, 0.716], [8.276, 1.375, 2.683], [10.194, 2.241, 4.789], [8.944, 2.807, 7.428], [6.804, 8.701, 4.448], [1.174, 6.742, 7.23], [3.091, 7.768, 0.171], [7.516, 1.02, 9.216], [3.286, 4.391, 4.256], [1.048, 10.623, 4.154], [5.605, 6.092, 4.914], [1.314, 10.87, 7.073], [4.411, 1.944, 5.096], [9.081, 4.865, 9.447], [5.623, 0.222, 3.127], [6.95, 5.573, 2.028], [3.213, 8.717, 8.042], [6.078, 3.722, 6.486], [6.218, 5.957, 9.995], [2.693, 2.309, 0.01], [5.007, 0.201, 7.76]]}}, "structure_relaxed_by_dft": {"cubic_cell_side_angstrom": 10.872, "positions_angstrom": {"Mg": [[2.88, 5.234, 9.527], [6.898, 8.35, 7.337], [5.164, 2.942, 2.099], [10.598, 3.216, 1.085], [6.172, 8.519, 1.344], [8.29, 7.805, 9.828], [2.094, 4.823, 1.76], [4.963, 3.009, 9.585], [0.4, 6.977, 10.397], [3.118, 2.397, 7.752], [1.024, 10.22, 10.181], [9.821, 8.203, 5.007], [3.199, 10.451, 1.338], [7.803, 3.18, 0.265], [0.507, 9.178, 1.968]], "O": [[2.169, 9.944, 8.185], [9.383, 4.27, 7.933], [9.546, 6.345, 9.715], [9.991, 2.241, 6.355], [8.088, 0.201, 10.446], [8.002, 8.788, 0.527], [7.057, 8.141, 3.004], [0.093, 4.96, 1.871], [2.0, 8.917, 0.515], [4.349, 1.176, 3.654], [7.41, 4.847, 9.672], [4.822, 5.145, 9.842], [10.73, 7.74, 6.878], [1.298, 6.073, 8.662], [0.094, 8.661, 9.354], [1.808, 10.37, 5.571], [3.116, 2.998, 5.158], [6.611, 0.128, 8.091], [10.651, 10.313, 7.287], [2.54, 7.628, 6.961], [8.754, 1.724, 4.172], [4.52, 0.882, 6.291], [5.694, 7.674, 5.277], [4.367, 7.935, 1.034], [0.453, 1.271, 4.213], [6.529, 7.233, 9.034], [3.791, 4.124, 2.764], [6.115, 5.737, 3.426], [5.132, 10.304, 1.829], [8.953, 2.329, 1.638], [7.443, 2.974, 6.846], [2.239, 0.735, 10.826], [10.572, 7.47, 1.466], [4.255, 1.094, 8.798], [8.508, 5.799, 2.244], [6.644, 4.052, 1.548], [1.537, 1.496, 7.348], [6.593, 1.495, 2.702], [6.521, 6.461, 0.683], [2.8, 3.244, 9.5], [10.385, 6.427, 3.98], [0.884, 5.563, 6.108], [6.697, 2.225, 9.851], [1.95, 10.405, 2.825], [1.642, 3.102, 0.952], [4.052, 5.552, 5.048], [4.221, 2.37, 0.545], [8.418, 10.694, 2.248], [8.846, 1.601, 8.498], [8.612, 8.788, 8.182], [7.982, 8.614, 5.54], [6.402, 5.271, 6.073], [2.3, 6.281, 0.307], [10.457, 3.803, 4.425], [10.392, 10.264, 0.632], [4.879, 3.479, 7.521], [10.778, 9.461, 3.93], [5.65, 2.971, 5.042], [1.811, 5.027, 3.845], [4.648, 9.422, 7.588], [3.404, 7.899, 9.41], [9.562, 3.774, 10.464], [6.149, 10.212, 4.367]], "Si": [[0.391, 5.173, 4.627], [10.057, 6.203, 2.286], [10.186, 8.913, 7.979], [8.789, 10.172, 0.728], [8.249, 1.368, 2.686], [10.166, 2.233, 4.777], [8.938, 2.79, 7.416], [6.786, 8.683, 4.441], [1.164, 6.725, 7.212], [3.089, 7.742, 0.174], [7.506, 1.011, 9.2], [3.271, 4.387, 4.244], [1.054, 10.602, 4.137], [5.586, 6.082, 4.91], [1.316, 10.857, 7.052], [4.392, 1.943, 5.082], [9.062, 4.858, 9.417], [5.601, 0.22, 3.119], [6.927, 5.56, 2.026], [3.208, 8.692, 8.015], [6.073, 3.71, 6.472], [6.196, 5.946, 9.971], [2.686, 2.294, 0.012], [4.999, 0.202, 7.741]]}}, "run_times": ["melt and quench on the learned potential PET-MAD-S 1.6 (with VASP's single points, to correct its pressure), 6 runs (100 to 102 atoms): 2,893 to 5,932 s each on 4 vCPUs (AMD EPYC, Intel Xeon).", "r²SCAN+rVV10 relaxation in VASP, 6 runs (100 to 102 atoms): 327 to 558 s each on 16 vCPUs (AMD EPYC).", "r²SCAN response to a field in VASP, 4 runs (100 to 102 atoms): 674 to 1,552 s each on 16 vCPUs (AMD EPYC, Intel Xeon).", "r²SCAN response to a field in VASP (again, by damped steps, as the Born charges had missed their sum rule), 2 runs (100 to 102 atoms): 2,583 to 2,955 s each on 16 vCPUs (AMD EPYC).", "r²SCAN+rVV10 force constants in VASP, 4 runs (100 to 102 atoms): 456 to 730 s each on 16 vCPUs (AMD EPYC, Intel Xeon).", "r²SCAN+rVV10 elastic constants in VASP, 6 runs (100 to 102 atoms): 575 to 1,168 s each on 16 vCPUs (AMD EPYC, Intel Xeon).", "HSE06 levels in VASP, 4 runs (100 to 102 atoms): 77 to 214 s each on 16 vCPUs (AMD EPYC, Intel Xeon).", "r²SCAN optical spectrum in VASP, 4 runs (100 to 102 atoms): 287 to 624 s each on 16 vCPUs (AMD EPYC, Intel Xeon)."]}